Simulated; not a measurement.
{"material": "amorphous Si₅₅C₄₅ at 2.680 g/cm³", "family": "covalent amorphous films", "design": {"base": "C", "second": "Si", "second_percent": 55, "third": null, "third_percent": 0, "fourth": null, "fourth_percent": 0, "packing": 105}, "nominal_atomic_percent": {"C": 45.0, "Si": 55.0}, "method": "One cell of this glass, which learned potentials quenched from the melt and DFT then relaxed. One cell's values scatter about the glass's. Springs hindered gas molecules from forming while it was hot, and where there is Si they also hinder any O from bonding to C or H. The density is an input. So fast a quench leaves far more dangling bonds than a real film has, and the composition may really crystallise or unmix. VASP then calculated the cells in r²SCAN+rVV10 at one k-point, without spin. A cell counts as relaxed if no force is over 0.15 eV/Å. A learned potential proposes how the ions follow a strain or a field, and directions in which it slides are pinned. That can leave one cell's modulus a fifth too high. The moduli are Voigt's averages, an upper bound. Neighbours are counted within 0.4 Å of the sum of their covalent radii but not across four-membered rings, and their means are over the atoms other than hydrogen. The mean bond length averages each kind of bond's median, and leaves out bonds to hydrogen. The formation energy is from the elements' crystals and molecules, whose runs had their own cutoff and k-meshes, with no correction. The electrons' responses are plain r²SCAN's. The spectrum is of independent electrons on a finer mesh, with the empty bands raised by HSE06's shift. The index is at 633 nm, from ε∞ in a finite field, with that spectrum's dispersion. A defect's absorption can pull a cell's index below √ε∞.", "check_against_measurements": {"summary": "Against measurements on deposited films, at their measured densities, this method's mean error, and its root-mean-square error in a change, were: Young's modulus 15% high and 31% (9 cases, and 4 with no value); index 31% high and 76% (10 cases, and 7 with no value); dielectric constant κ 4% low and 23% (13 cases, and 1 with no value). Over amorphous materials of all sorts, they were 1% high and 2% for 50 bond lengths, and 1% high and 13% for 53 coordination numbers. The index did no better than predicting no change. No formation energy or thermal conductivity was compared.", "properties": {"Young's modulus": {"bar": "missed, with an error in a change of 31%, against a bar of 22% and 143% for predicting no change", "least_change_taken_as_resolved": "37%"}, "dielectric constant κ": {"bar": "missed, with an error in a change of 23%, against a bar of 15% and 40% for predicting no change", "least_change_taken_as_resolved": "27%"}, "mean bond length": {"bar": "missed, with an error in a change of 2.7% among films, against a bar of 2% and 22% for predicting no change", "least_change_taken_as_resolved": "4%"}, "mean coordination number": {"bar": "missed, with an error in a change of 13% (15% among films), against a bar of 10% and 69% for predicting no change", "least_change_taken_as_resolved": "17%"}}, "failed": {"refractive index": "an error in a change of 76%, against a bar of 3.5% and 18% for predicting no change"}}, "atoms_in_the_cell": {"C": 45, "Si": 55}, "density_g_per_cm3": 2.68, "youngs_modulus_gpa": 235.292, "mean_coordination": 3.92, "mean_bond_length_angstrom": 1.965, "formation_energy_ev_per_atom": 0.164, "pressure_gpa": -7.944, "static_dielectric_constant": 13.115, "refractive_index": 3.121, "bulk_modulus_gpa": 115.901, "shear_modulus_gpa": 101.275, "electronic_dielectric_constant": 8.976, "hse06_gap_between_levels_at_gamma_ev": 0.714, "failures": [], "structure_from_the_learned_potential": {"cubic_cell_side_angstrom": 10.891, "positions_angstrom": {"C": [[3.324, 6.113, 5.736], [3.911, 10.583, 1.293], [5.296, 8.873, 3.146], [4.166, 0.893, 7.261], [3.715, 4.766, 0.098], [5.988, 8.811, 10.523], [9.155, 5.118, 1.42], [3.599, 5.611, 3.118], [4.313, 6.973, 8.607], [4.958, 3.822, 5.506], [8.303, 8.165, 2.662], [3.09, 9.623, 9.246], [6.257, 6.78, 4.73], [7.119, 3.422, 3.149], [7.848, 4.345, 6.228], [10.0, 4.196, 4.17], [3.062, 0.562, 4.348], [0.696, 5.696, 10.191], [6.998, 0.199, 1.772], [3.369, 7.595, 0.753], [10.399, 9.757, 4.073], [2.654, 4.346, 8.057], [6.566, 3.254, 0.442], [6.206, 6.273, 1.409], [5.455, 0.345, 9.881], [3.981, 8.937, 6.156], [2.074, 3.447, 4.833], [8.994, 4.095, 9.343], [1.394, 7.414, 7.67], [5.884, 1.079, 4.534], [2.439, 8.593, 3.485], [3.546, 2.056, 10.018], [8.858, 7.248, 10.662], [8.927, 1.446, 4.785], [0.649, 6.958, 4.497], [6.586, 2.347, 8.201], [9.142, 7.24, 5.676], [5.877, 4.736, 8.575], [10.784, 4.847, 6.822], [0.128, 7.902, 1.433], [1.225, 3.702, 1.866], [7.242, 9.668, 4.908], [9.507, 1.952, 7.693], [4.133, 2.736, 2.481], [9.413, 2.109, 1.858]], "Si": [[4.95, 1.636, 8.735], [1.225, 1.764, 1.928], [8.388, 3.359, 4.581], [8.785, 8.688, 4.421], [7.225, 4.668, 1.638], [8.566, 9.976, 1.721], [4.375, 1.01, 5.543], [2.641, 9.711, 4.97], [4.541, 3.128, 0.566], [7.779, 0.986, 7.78], [7.531, 6.327, 6.136], [6.233, 3.765, 6.982], [5.586, 8.559, 5.026], [7.515, 2.092, 1.72], [2.01, 2.964, 9.286], [10.223, 3.852, 2.327], [6.975, 7.245, 10.587], [4.255, 6.05, 1.353], [2.471, 6.776, 4.179], [6.57, 7.467, 2.856], [10.315, 1.194, 0.471], [5.509, 2.821, 3.862], [3.603, 0.179, 10.371], [4.187, 8.214, 10.025], [3.68, 8.905, 2.134], [5.738, 10.448, 0.573], [1.463, 7.3, 0.212], [0.148, 7.85, 6.253], [10.335, 2.464, 9.313], [9.669, 0.531, 3.244], [10.321, 1.388, 6.09], [1.114, 5.574, 8.184], [6.296, 10.463, 3.414], [7.089, 3.594, 9.532], [0.587, 8.416, 3.198], [10.014, 8.831, 10.8], [0.389, 10.08, 5.723], [1.4, 8.637, 9.203], [4.216, 10.019, 7.682], [9.344, 7.027, 1.585], [1.543, 1.649, 4.449], [0.354, 3.611, 5.475], [10.229, 5.832, 5.086], [9.241, 3.938, 7.471], [4.788, 5.612, 4.703], [6.234, 6.549, 8.396], [3.352, 1.019, 2.483], [9.654, 5.485, 10.46], [3.278, 7.365, 7.065], [3.158, 4.252, 6.164], [2.704, 3.94, 3.077], [1.771, 4.376, 0.151], [7.442, 0.523, 5.522], [4.107, 5.135, 9.111], [6.33, 9.928, 8.902]]}}, "structure_relaxed_by_dft": {"cubic_cell_side_angstrom": 10.891, "positions_angstrom": {"C": [[3.308, 6.109, 5.739], [3.888, 10.587, 1.295], [5.285, 8.866, 3.14], [4.145, 0.905, 7.272], [3.724, 4.771, 0.088], [5.964, 8.821, 10.546], [9.161, 5.105, 1.416], [3.62, 5.634, 3.119], [4.308, 6.979, 8.612], [4.975, 3.827, 5.501], [8.285, 8.118, 2.694], [3.077, 9.635, 9.238], [6.249, 6.772, 4.742], [7.146, 3.409, 3.142], [7.851, 4.35, 6.231], [10.011, 4.181, 4.173], [3.083, 0.554, 4.341], [0.705, 5.72, 10.19], [6.997, 0.19, 1.788], [3.344, 7.603, 0.755], [10.4, 9.791, 4.053], [2.671, 4.349, 8.058], [6.593, 3.25, 0.441], [6.195, 6.272, 1.402], [5.448, 0.359, 9.9], [3.977, 8.935, 6.156], [2.086, 3.436, 4.803], [9.016, 4.096, 9.34], [1.397, 7.428, 7.665], [5.879, 1.075, 4.531], [2.431, 8.592, 3.489], [3.525, 2.052, 10.03], [8.854, 7.263, 10.665], [8.905, 1.434, 4.787], [0.641, 6.97, 4.509], [6.585, 2.342, 8.201], [9.143, 7.238, 5.686], [5.888, 4.736, 8.585], [10.802, 4.828, 6.81], [0.117, 7.929, 1.444], [1.246, 3.743, 1.858], [7.233, 9.66, 4.912], [9.499, 1.948, 7.689], [4.153, 2.76, 2.479], [9.479, 2.051, 1.877]], "Si": [[4.947, 1.641, 8.748], [1.259, 1.821, 1.813], [8.391, 3.35, 4.588], [8.777, 8.677, 4.418], [7.232, 4.666, 1.631], [8.528, 9.886, 1.736], [4.384, 1.004, 5.553], [2.647, 9.702, 4.971], [4.557, 3.137, 0.562], [7.77, 0.973, 7.784], [7.525, 6.329, 6.142], [6.238, 3.766, 6.982], [5.575, 8.548, 5.027], [7.554, 2.071, 1.718], [1.991, 2.94, 9.248], [10.231, 3.834, 2.32], [6.967, 7.256, 10.619], [4.249, 6.06, 1.34], [2.467, 6.782, 4.181], [6.556, 7.445, 2.87], [10.395, 1.078, 0.427], [5.524, 2.824, 3.857], [3.588, 0.18, 10.364], [4.162, 8.225, 10.028], [3.666, 8.903, 2.134], [5.714, 10.464, 0.601], [1.43, 7.337, 0.188], [0.155, 7.856, 6.26], [10.369, 2.44, 9.326], [9.602, 0.511, 3.223], [10.312, 1.392, 6.078], [1.127, 5.579, 8.184], [6.282, 10.448, 3.417], [7.102, 3.586, 9.531], [0.574, 8.43, 3.207], [9.93, 8.92, 0.02], [0.395, 10.088, 5.712], [1.371, 8.678, 9.183], [4.211, 10.027, 7.685], [9.344, 7.012, 1.599], [1.573, 1.644, 4.39], [0.369, 3.585, 5.459], [10.229, 5.82, 5.094], [9.238, 3.936, 7.471], [4.777, 5.616, 4.722], [6.222, 6.559, 8.409], [3.391, 1.032, 2.494], [9.665, 5.502, 10.451], [3.269, 7.365, 7.067], [3.162, 4.246, 6.16], [2.727, 3.977, 3.062], [1.779, 4.371, 0.114], [7.433, 0.517, 5.527], [4.111, 5.134, 9.109], [6.315, 9.929, 8.932]]}}, "run_times": ["melt and quenches on learned NEPs in LAMMPS, and an anneal on PET-MAD-S 1.6, 6 runs (100 atoms): 3,962 to 5,301 s each on 4 vCPUs (AMD EPYC).", "r²SCAN+rVV10 relaxation in VASP, 6 runs (100 atoms): 274 to 1,040 s each on 16 vCPUs (AMD EPYC, Intel Xeon).", "r²SCAN response to a field in VASP, 3 runs (100 atoms): 1,389 to 1,871 s each on 16 vCPUs (AMD EPYC).", "r²SCAN+rVV10 force constants in VASP, 3 runs (100 atoms): 301 to 545 s each on 16 vCPUs (AMD EPYC, Intel Xeon).", "r²SCAN+rVV10 elastic constants in VASP, 6 runs (100 atoms): 527 to 975 s each on 16 vCPUs (AMD EPYC, Intel Xeon).", "HSE06 levels in VASP, 4 runs (100 atoms): 59 to 127 s each on 16 vCPUs (AMD EPYC, Intel Xeon).", "r²SCAN optical spectrum in VASP, 4 runs (100 atoms): 261 to 463 s each on 16 vCPUs (AMD EPYC, Intel Xeon).", "r²SCAN response to a field in VASP, with no result: 72 s on 16 vCPUs (AMD EPYC)."]}